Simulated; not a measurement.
{"formula": "Cs2HfF6", "space_group": "P-3m1", "property": "electric field gradients and quadrupole couplings", "method": {"name": "r²SCAN", "program": "dft", "known_error": "In our tests on 74 crystals, 83 quadrupole couplings of various elements lay typically 10% from the measured ones, and within 25% four times in five, though small ones can be far off."}, "notes": ["The gradients are for atoms at rest. Vzz is the tensor's principal value of largest size. A coupling is the size of eQVzz/h, for the isotope's tabulated quadrupole moment Q (Stone, IAEA, INDC(NDS)-0833, 2021).", "Spin–orbit coupling is left out, which can move the gradients at and beside Hf. In our tests it moved some heavy elements' by next to nothing, and Bi's in Bi₂Se₃ by over half.", "The remaining notes are on the crystal's structure and ground state.", "The gap of a halide in r²SCAN is typically 25 to 35% too narrow, by our tests."], "caution": "The crystal's structure or ground state is in some doubt; see the notes after the results.", "values": {"sites": {"Cs": {"Vzz_1e21_V_per_m2": -0.83, "asymmetry": 0.0, "Vzz_axis": "along c", "isotope": "133Cs", "quadrupole_coupling_size_MHz": 0.069, "highest_NQR_line_MHz": 0.015}, "Hf": {"Vzz_1e21_V_per_m2": 9.44, "asymmetry": 0.0, "isotope": "177Hf", "quadrupole_coupling_size_MHz": 769, "highest_NQR_line_MHz": 165}, "F": {"Vzz_1e21_V_per_m2": 2.66, "asymmetry": 0.24}}}, "structure": {"cell": {"a": 6.382, "c": 4.982}, "sites": [["Cs", "2d", "1/3", "2/3", 0.3033], ["Hf", "1a", 0, 0, 0], ["F", "6i", 0.1514, 0.8486, 0.7778]], "relaxed_in": "r²SCAN", "starting_structure": "a measured one from the Crystallography Open Database"}, "ground_state": {"method": "r²SCAN", "program": "dft", "energy_above_hull_meV_per_atom": 0, "magnetic_order": "none"}, "notes_on_the_results": {"notes": ["The remaining notes are on the crystal's structure and ground state.", "Learned potentials relaxed some other structures of this formula and put them higher, and DFT didn't calculate them, so one may still be lower."]}, "run_times": {"this_property": ["r²SCAN single point with electric field gradients (9 atoms, 243 k-points): 8 s on 4 vCPUs (AMD EPYC)."]}}